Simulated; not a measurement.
{"formula": "Ti2Rh2Zn3", "space_group": "C2/m", "property": "relaxed structure and formation energy", "method": {"name": "r²SCAN", "program": "dft", "known_error": "On alloys and other crystals with few anions or none in our tests, it missed measured formation enthalpies by 0.05 eV per atom and volumes by 1.5% on average. Its competing phases and elements may have used any of our builds. Put on one zero, their energies agreed within 0.13 meV per atom in nine of ten, but about one magnetic run in fifty ended in another state."}, "notes": ["A learned potential took the relaxation's first steps, and DFT finished it. No distortion of lower symmetry was looked for, except any that an order of spins or orbitals brings, so the crystal may be unstable against one.", "The hull is built from a list of measured and predicted phases of these elements, in the same method. Most of those were relaxed by a learned potential and then loosely by DFT, which in a few left the potential's cell as it was.", "In our tests the cohesive energies of 22 transition metals missed by 0.4 eV per atom on average, and a compound carries its elements' errors in proportion.", "The states at the Fermi level are averaged over about 0.1 eV.", "A label such as Zn1 counts that element's sites, in the structure's order.", "The formation energy is relative to ω-Ti (lower in r²SCAN than its usual form), fcc Rh and hcp Zn.", "Our list of phases has no other structure of this formula, so none was compared."], "structure": {"cell": {"a": 7.591, "b": 4.431, "c": 7.158, "beta": 121.01}, "sites": [["Ti", "4i", 0.2543, 0, 0.8325], ["Rh", "4i", 0.4469, 0, 0.2442], ["Zn", "2a", 0, 0, 0], ["Zn", "4i", 0.1901, 0, 0.4006]], "relaxed_in": "r²SCAN", "before_relaxation": {"source": "a calculated one from the Alexandria database", "space_group": "C2/m", "cell": {"a": 7.61, "b": 4.478, "c": 7.195, "beta": 120.44}, "sites": [["Ti", "4i", 0.2572, 0, 0.8347], ["Rh", "4i", 0.4447, 0, 0.2451], ["Zn", "2a", 0, 0, 0], ["Zn", "4i", 0.1845, 0, 0.4025]]}}, "values": {"formation_energy_eV_per_atom": -0.544, "energy_above_hull_meV_per_atom": 70, "cohesive_energy_eV_per_atom": 4.07, "band_gap_eV": 0.0, "states_at_fermi_level_per_eV_per_atom": 0.41, "unenhanced_sommerfeld_coefficient_mJ_per_K2_per_mol_of_atoms": 0.96, "density_g_per_cm3": 8.01, "volume_Å3_per_atom": 14.74, "magnetic_order": "none", "dimensions_of_bonding": 3, "is_polar": false, "nearest_neighbours_Å": {"Zn–Zn": 2.46, "Ti–Rh": 2.53}, "neighbours": {"Ti": "4 Rh (1 at 2.53, 2 at 2.58 and 1 at 2.59 Å), 7 Zn at 2.74 to 2.93 Å and 3 Ti (1 at 3.23 and 2 at 3.29 Å)", "Rh": "4 Ti (1 at 2.53, 2 at 2.58 and 1 at 2.59 Å) and 7 Zn at 2.62 to 2.98 Å", "Zn1": "2 Zn at 2.46 Å (180° apart), 6 Ti (4 at 2.74 and 2 at 2.75 Å) and 6 Rh (2 at 2.91 and 4 at 2.98 Å)", "Zn2": "3 Zn (1 at 2.46 and 2 at 2.54 Å), 4 Rh (1 at 2.62, 1 at 2.70 and 2 at 2.73 Å) and 4 Ti (1 at 2.87, 1 at 2.89 and 2 at 2.93 Å)"}, "shortest_distances_of_other_pairs_Å": {"Rh–Rh": 3.32}, "lowest_mixture_of_other_formulas": [{"formula": "TiRh2Zn", "space_group": "Fm-3m", "share_of_atoms": 0.571, "formation_energy_eV_per_atom": -0.856, "structure_is_from": "the Materials Project"}, {"formula": "TiZn2", "space_group": "P6_3/mmc", "share_of_atoms": 0.429, "formation_energy_eV_per_atom": -0.29, "structure_is_from": "the Materials Project"}], "energy_above_that_mixture_meV_per_atom": 70}, "notes_on_the_results": {"notes": ["No lower state came from starting with parallel or opposed spins."]}, "run_times": {"relaxation_and_ground_state": ["The learned potential PET-MAD, first guess at the structure, which DFT may not use (7 atoms): 14 s on 4 vCPUs (AMD EPYC).", "r²SCAN single point, 10 runs (7 atoms): from 9 s (320 k-points, light settings) to 28 s (320 k-points, spin-polarised, light settings) on 4 vCPUs (AMD EPYC), summing to 2.5 min.", "r²SCAN single point, 4 runs (14 atoms, spin-polarised, light settings): from 11 s (162 k-points) to 12 s (192 k-points) on 16 vCPUs (AMD EPYC), summing to 47 s.", "r²SCAN relaxation, 2 runs (7 atoms, 6 steps): 12 s (360 k-points) and 15 s (847 k-points) on 16 vCPUs (AMD EPYC).", "r²SCAN single point with band energies (7 atoms, 448 k-points, bands at 578 k-points): 14 s on 16 vCPUs (AMD EPYC).", "Together these used 34 vCPU-minutes."]}}